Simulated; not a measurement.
{"formula": "Ge3Si13", "space_group": "P1", "property": "Bader charges", "method": {"name": "r²SCAN, with Bader's analysis of the density", "program": "our DFT code", "known_error": "In our tests on over 100 crystals, our DFT code's and VASP's mean charges of an element differed by 0.01 e in the median, and by about 0.3 e at most, in perchlorates, where our DFT code's match a calculation with all the electrons."}, "notes": ["Sites are numbered by element in the order of the structure's list, and are given only where an element's atoms differ by 0.05 e or more.", "A Bader charge is not an oxidation state: in a salt it's usually smaller, and in an alloy it also counts how the atoms share the space.", "Our own script averages the atoms' charges, and gives any maximum of the density on a bond between two like atoms of a non-metal or metalloid to those atoms."], "values": {"mean_charges_e": {"Ge": -0.32, "Si": 0.07}, "charges_of_unlike_sites_e": {"Ge1": -0.29, "Ge2": -0.38, "Ge3": -0.2, "Ge4": -0.29, "Ge5": -0.38, "Ge6": -0.37, "Si1": 0.01, "Si2": 0.08, "Si3": 0.18, "Si4": 0.01, "Si5": 0.08, "Si6": 0.11, "Si7": 0.09, "Si8": 0.09, "Si9": 0.0, "Si10": 0.09, "Si11": 0.18, "Si12": 0.01, "Si13": 0.0, "Si14": 0.09, "Si15": 0.03, "Si16": 0.01, "Si17": 0.01, "Si18": 0.1, "Si19": 0.17, "Si20": 0.09, "Si21": 0.0, "Si22": 0.0, "Si23": 0.09, "Si24": 0.27, "Si25": 0.1, "Si26": 0.0}, "mean_basin_volumes_Å3": {"Ge": 23.0, "Si": 20.0}}, "structure": {"cell": {"a": 6.714, "b": 8.667, "c": 12.257, "alpha": 106.43, "beta": 90, "gamma": 104.97}, "sites": [["Ge", "1a", 0, 0, 0], ["Ge", "1a", 0.0032, 0.497, 0.2536], ["Ge", "1a", 0.1283, 0.8701, 0.1274], ["Ge", "1a", 0.1905, 0.0639, 0.3193], ["Ge", "1a", 0.3793, 0.6246, 0.8759], ["Ge", "1a", 0.8143, 0.4341, 0.9385], ["Si", "1a", 0.0653, 0.1853, 0.6891], ["Si", "1a", 0.0655, 0.6875, 0.4431], ["Si", "1a", 0.13, 0.3708, 0.8758], ["Si", "1a", 0.1901, 0.5599, 0.5647], ["Si", "1a", 0.2516, 0.7503, 0.7496], ["Si", "1a", 0.2558, 0.2512, 0.0017], ["Si", "1a", 0.3173, 0.9346, 0.4436], ["Si", "1a", 0.3197, 0.4359, 0.189], ["Si", "1a", 0.3789, 0.1247, 0.6286], ["Si", "1a", 0.4431, 0.3147, 0.3156], ["Si", "1a", 0.4449, 0.8107, 0.0662], ["Si", "1a", 0.5025, 0.9987, 0.7522], ["Si", "1a", 0.5033, 0.4998, 0.5024], ["Si", "1a", 0.5612, 0.1819, 0.9396], ["Si", "1a", 0.566, 0.6866, 0.1912], ["Si", "1a", 0.6273, 0.3732, 0.626], ["Si", "1a", 0.6268, 0.8721, 0.3786], ["Si", "1a", 0.6854, 0.0616, 0.0664], ["Si", "1a", 0.6932, 0.5614, 0.8108], ["Si", "1a", 0.7492, 0.2452, 0.2538], ["Si", "1a", 0.7527, 0.7488, 0.5031], ["Si", "1a", 0.8139, 0.937, 0.6888], ["Si", "1a", 0.8719, 0.123, 0.3798], ["Si", "1a", 0.8734, 0.6217, 0.1282], ["Si", "1a", 0.9395, 0.8102, 0.8105], ["Si", "1a", 0.9394, 0.3113, 0.5655]], "relaxed_in": "r²SCAN", "starting_structure": "a calculated one from the Open Quantum Materials Database"}, "ground_state": {"method": "r²SCAN", "program": "our DFT code", "energy_above_hull_meV_per_atom": 5, "magnetic_order": "none"}, "notes_on_the_results": {"notes": ["The remaining notes are on the crystal's structure and ground state.", "At its size, the gap in r²SCAN is typically 20 to 40% too narrow, by our tests, and can be under half the real one."]}, "run_times": {"this_property": ["Our DFT code, r²SCAN single point with Bader charges (32 atoms, 64 k-points): 44 s on 16 vCPUs (AMD EPYC)."]}}